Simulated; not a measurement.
{"material": "amorphous Ge₀.₉Y₀.₁O₁.₉₅ on GaN", "family": "amorphous insulators on GaN and silicon carbide", "design": {"channel": "GaN", "host": "Ge", "guest": "Y", "share": 0.1, "nitrogen": 0}, "what": "band alignment of amorphous Ge₀.₉Y₀.₁O₁.₉₅ on GaN(0001)", "method": "The line-up is the mean of 10 stacks in r²SCAN, and the insulator's edges are the median of 6 vibrating cells in dielectric-dependent PBE0. All were quenched with the learned potential PET-MAD. The channel's edges are HSE06's, with spin–orbit coupling. The code is our DFT code, but for the channel's lattice and spin–orbit shift and the permittivity, which are VASP's. The interfaces are abrupt, with no interlayer. A stack has a gap if r²SCAN gives it over 0.3 eV at its one k-point. The others are averaged in, and the barriers are unsound if they are the majority. The optical permittivity is from r²SCAN in VASP.", "check_against_measurements": {"summary": "Barriers for holes were compared with 18 photoemission values from three groups, mostly of simple oxides on GaN. A change of insulator within one group's values was 0.63 eV off, against 1.03 eV for predicting no change, but among the metal oxides alone it was hardly better than predicting no change. Barriers for electrons failed the same check (1.6 eV off, no better than no change), and oxynitrides, the interface's own dipole and the other properties are unchecked.", "properties": {"barrier for holes": {"bar": "missed, with an error in a change of 0.63 eV, where 0.5 was allowed and predicting no change gives 1.03", "least_change_taken_as_resolved": "0.65 eV"}}, "failed": {"barrier for electrons": "an error in a change of 1.63 eV, against a bar of 0.50 and 1.60 for predicting no change"}}, "known_limit": "Against 12 measured cases on GaN and SiC, ten of this method's conduction edges were within about 0.8 eV, as often high as low. MgO's was about 3 eV too low, and that of an oxide of Al and Ti 1.5 eV too high. So a change in the barrier for electrons between insulators was no better than predicting none.", "caveats": ["By our own rule, a cell is partly crystallised if its cations' strongest Bragg peak is over half a perfect crystal's. Glassy ones have 0.15 to 0.4 of it, and some lie between.", "The hybrid's gaps of these glasses can miss those of real films by about 2 eV either way. Silica's is 9.9 eV against a measured 8.9 (Afanas'ev and Stesmans, 2000), and MgO's barriers on GaN are 2.3 eV for holes and 0.1 for electrons, against a measured 1.2 and 2.8 (Supardan and colleagues, 2019)."], "percent_of_stacks_with_a_gap": 100.0, "channel_gap_ev": 3.154, "values": {"electron_barrier_ev": 0.938, "hole_barrier_ev": 2.16, "insulator_gap_ev": 6.252, "density_g_cm3": 3.813, "optical_permittivity": 2.725}, "standard_errors_of_sampling": {"electron_barrier_ev": 0.141, "hole_barrier_ev": 0.17, "insulator_gap_ev": 0.113, "density_g_cm3": 0.06, "optical_permittivity": 0.04}, "partly_crystallised_but_counted_with_the_rest": {"stacks": "0 of 10", "cells_of_the_glass": "0 of 6"}, "definitions": "The barrier for holes is the channel's valence edge less the insulator's, and that for electrons is the insulator's conduction edge less the channel's. By our own rule, the glass's valence edge passes over one filled level for every 20 anions, which in oxides usually puts it 0.2 to 0.7 eV under the highest, and with nitrogen can put it further. Its conduction edge passes over up to as many empty levels that are spread over fewer than ten atoms.", "run_times": ["r²SCAN and HSE06 on the channel's crystal in our DFT code (4 atoms): 11 s on 16 vCPUs (Intel Xeon).", "melt, quench and vibrations of the glass with PET-MAD, 6 runs (112 atoms): 849 to 1,936 s each on 4 vCPUs (AMD EPYC, Intel Xeon).", "r²SCAN relaxation of the glass in our DFT code, 6 runs (112 atoms): 132 to 622 s each on 16 vCPUs (AMD EPYC, Intel Xeon).", "levels of the glass in our DFT code, once with HSE06 and twice with dielectric-dependent PBE0, 6 runs (112 atoms): 370 to 989 s each on 16 vCPUs (AMD EPYC, Intel Xeon).", "melt and quench of the insulator on the channel with PET-MAD, 10 runs (295 atoms): 772 to 1,711 s each on 16 vCPUs (AMD EPYC, Intel Xeon).", "r²SCAN relaxation of the stack in our DFT code, 10 runs (385 atoms): 399 to 1,379 s each on 16 vCPUs (AMD EPYC, Intel Xeon)."]}